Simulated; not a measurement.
{"material": "amorphous SiO₂/largely crystalline HfO₂ with an oxide layer of 75% Be and 25% Mg", "family": "dipole layers between amorphous silica and largely crystalline hafnia", "design": {"dopant": "Be", "codopant": "Mg", "share": 25}, "added_cations_1e14_per_cm2": {"Be": 5.44, "Mg": 1.81}, "method": "Learned potentials made this structure. NEP89 quenched the two films, and PET-MAD relaxed them, and then, with every mass set to 25 u, melted the middle of the stack at 5000 K, held it at 3200 K for 4.5 ps, cooled it to 1400 K in 9 ps and then to 100 K, and relaxed it. r²SCAN at 500 eV (PAW, Γ point, dipole correction) then relaxed it for up to 12 steps, towards 0.12 eV/Å. Atoms tagged 0 stayed where the potentials put them, and those tagged 2 moved as one body. The undoped stacks' and crystalline oxides' values were calculated beforehand in the DFT code, with the same PAW files. A threshold shift is the vacuum step of a blank, which is the same stack with a layer of HfO₂, less this stack's.", "check_against_measurements": "This method missed its check: for six elements, differences between mean shifts were 0.32 V off, where 0.25 was allowed and predicting no change gives 0.44. That supports a large change's direction, and not its size. The other quantities are unchecked. No measured shift was compared for Be.", "limits": "There is no silicon channel, gate metal or fixed charge, and the layer was put at the interface by hand. The potentials have no explicit long-range electrostatics. PET-MAD's energies favour large dipoles more than r²SCAN's do, so it probably exaggerates differences between layers. The slab's free faces can set its gap. The melt's height is fixed by an assumed volume for each oxide, which the added thickness mostly repeats.", "note": "This is one small glass. Its step scatters from glass to glass by 0.6 to 1.2 V, depending on the layer, so only the mean of many is a prediction. A state's shares are as the DFT code divides it among the atoms, and another division would give other shares.", "zero_of_the_shifts": "The blank only adds HfO₂ to HfO₂, which should shift nothing, yet its vacuum step lies 0.26 ± 0.05 V from that of the stack with no layer, for an unknown cause. So the zero of these shifts is unsure by about that much, and those from the blank were mostly more negative than the measured ones.", "threshold_shift_of_all_cells_V": {"mean": 0.016, "standard_error": 0.08, "cells": 127, "mean_from_the_stack_with_no_layer": 0.277}, "r2SCAN": {"vacuum_step_hafnia_less_silica_eV": -2.246, "slab_gap_eV": 3.835, "highest_filled_state_shares": {"O": 0.95, "Si": 0.02, "Hf": 0.01, "Mg": 0.0, "Be": 0.01}, "lowest_empty_state_shares": {"O": 0.39, "Si": 0.0, "Hf": 0.61, "Mg": 0.0, "Be": 0.0}, "threshold_shift_V": 1.144, "largest_force_left_eV_per_angstrom": 0.078, "dopants": {"Be": {"effective_coordination_number": 3.01, "oxygen_bond_angstrom": 1.564, "share_of_its_oxygens_on_Si": 0.47, "share_of_its_oxygens_on_Hf": 0.53}, "Mg": {"effective_coordination_number": 4.36, "oxygen_bond_angstrom": 1.996, "share_of_its_oxygens_on_Si": 0.56, "share_of_its_oxygens_on_Hf": 0.56}}, "Si_O_Si_bridges": 40, "oxygens_on_one_Si": 16, "O_O_bonds": 0}, "structure_from_the_learned_potentials": {"cell_angstrom": [10.5, 10.5, 28.0], "elements": "O Si O Si O O Si Si O Si O Si O O O O Si O O O O Si Si O O O Si O O O O O Si O O O O Si O O O O Si O O Si Si Si O O O Si O O Si O O O O O O Si Si O O O O O Si Si Si Si O O O O O Hf O Hf O Hf O O O O Hf O O O Hf O O O Hf Hf O O O O O Hf O O O Hf O O O O O Hf Hf Hf Hf Hf Hf O O Hf O O O O Hf Hf O Hf O O Hf O Hf O O O O Hf Hf Hf O O O O Mg O O Mg O O O Be O Be Be Be O Be O Be", "tags": "1100011110000011101010000110011010101000100101000000110010011111111111001212111211112212122112111112212212221221121221222122121222221111221212111111111111111111", "positions_angstrom": [[0.051, 0.076, 12.018], [7.004, 2.435, 11.345], [5.775, 4.204, 5.675], [0.482, 7.724, 6.318], [7.397, 4.171, 7.685], [2.751, 3.617, 10.081], [5.699, 10.327, 11.058], [9.009, 9.274, 17.828], [6.768, 3.732, 12.374], [7.151, 4.893, 6.238], [1.87, 5.605, 8.554], [2.647, 4.184, 8.564], [4.549, 8.046, 6.576], [10.038, 4.964, 7.55], [7.052, 2.789, 9.79], [6.101, 5.769, 10.989], [5.796, 6.999, 10.023], [0.224, 9.252, 5.774], [7.257, 7.789, 9.999], [6.677, 8.81, 7.689], [5.885, 1.35, 11.655], [1.114, 0.074, 6.227], [10.056, 5.0, 5.919], [2.691, 8.866, 8.479], [0.391, 0.531, 7.595], [8.588, 8.879, 13.741], [9.888, 7.873, 13.765], [0.072, 7.45, 7.894], [1.223, 1.496, 5.445], [10.251, 5.745, 10.11], [9.948, 6.946, 12.402], [8.544, 4.627, 5.414], [3.279, 8.932, 10.056], [0.797, 4.043, 5.438], [2.937, 2.788, 12.591], [3.434, 2.932, 5.73], [6.874, 10.299, 9.883], [5.918, 7.465, 7.207], [4.088, 4.281, 7.829], [10.306, 6.548, 5.436], [4.365, 1.827, 14.591], [8.363, 1.619, 7.78], [0.286, 5.98, 8.574], [1.568, 5.059, 11.915], [2.669, 10.062, 6.28], [5.899, 5.192, 12.475], [9.507, 0.617, 8.402], [7.537, 9.067, 9.035], [5.611, 6.534, 8.5], [2.092, 7.518, 6.266], [8.942, 9.605, 8.507], [4.738, 3.371, 6.632], [8.542, 1.94, 11.906], [9.827, 1.29, 9.784], [7.131, 2.637, 8.169], [1.788, 3.089, 7.692], [9.614, 1.503, 14.667], [5.706, 2.26, 7.403], [6.842, 6.506, 6.27], [6.632, 6.169, 13.583], [4.25, 10.235, 10.288], [10.077, 1.396, 11.332], [2.917, 2.394, 14.194], [4.348, 7.682, 10.356], [9.9, 6.953, 15.11], [2.069, 8.915, 11.095], [5.926, 9.25, 12.189], [0.615, 2.635, 11.442], [1.998, 3.439, 11.496], [10.382, 5.548, 11.739], [1.808, 2.898, 6.054], [3.081, 8.616, 6.914], [2.176, 8.361, 15.737], [2.025, 9.061, 22.582], [7.131, 1.91, 14.432], [5.526, 9.059, 22.578], [0.721, 0.626, 16.748], [1.788, 9.367, 17.248], [3.437, 5.727, 16.689], [3.776, 2.662, 22.144], [3.996, 2.706, 17.118], [2.292, 4.115, 17.085], [2.649, 3.801, 15.014], [2.12, 7.938, 18.717], [3.778, 4.131, 20.753], [7.278, 4.13, 20.762], [5.692, 2.698, 15.783], [2.034, 6.618, 22.526], [5.169, 7.864, 17.875], [0.275, 4.134, 20.765], [7.275, 2.657, 22.148], [0.818, 8.67, 13.56], [5.538, 0.449, 18.863], [9.025, 6.617, 22.533], [3.664, 6.587, 18.451], [0.271, 1.614, 18.471], [6.51, 3.226, 17.61], [3.712, 10.246, 17.126], [2.198, 5.244, 18.92], [2.029, 3.81, 22.574], [7.28, 1.405, 20.562], [7.981, 0.055, 14.953], [3.784, 6.66, 20.568], [0.268, 1.408, 20.567], [7.258, 6.313, 16.37], [5.528, 5.249, 21.05], [0.273, 9.38, 20.768], [7.279, 6.658, 20.571], [9.135, 9.705, 16.299], [3.774, 9.379, 20.761], [9.024, 3.809, 22.582], [8.687, 3.081, 13.804], [9.333, 5.584, 16.458], [3.777, 7.911, 22.155], [3.612, 1.322, 18.452], [0.275, 7.913, 22.162], [9.026, 5.25, 21.058], [1.927, 0.176, 18.993], [5.527, 1.366, 22.514], [7.276, 7.91, 22.158], [3.775, 1.405, 20.562], [9.095, 0.081, 18.852], [7.278, 9.377, 20.764], [5.527, 6.615, 22.528], [5.675, 9.596, 17.094], [0.274, 2.662, 22.152], [1.931, 2.657, 18.509], [5.527, 10.493, 21.045], [0.278, 6.66, 20.576], [9.024, 9.061, 22.586], [2.024, 10.497, 21.051], [5.523, 3.808, 22.575], [6.976, 6.627, 18.302], [6.328, 9.302, 15.219], [8.272, 4.426, 15.172], [8.82, 5.802, 18.471], [2.024, 1.37, 22.519], [9.024, 10.497, 21.052], [7.39, 1.807, 18.458], [2.029, 5.25, 21.052], [10.31, 8.346, 18.132], [9.022, 1.367, 22.525], [6.996, 0.746, 16.745], [5.436, 5.523, 18.972], [3.838, 5.407, 14.787], [9.154, 2.676, 18.381], [4.302, 5.115, 12.708], [6.675, 8.184, 13.537], [7.534, 8.645, 18.065], [1.746, 1.36, 14.453], [5.585, 4.512, 15.144], [1.996, 7.889, 14.323], [9.58, 4.417, 12.541], [6.855, 5.437, 15.097], [1.058, 9.425, 12.125], [0.526, 1.119, 15.238], [2.735, 6.723, 13.752], [2.901, 5.83, 12.589], [0.385, 4.4, 16.644], [0.672, 7.592, 19.215]]}, "structure_after_r2SCAN": {"cell_angstrom": [10.5, 10.5, 28.0], "elements": "O Si O Si O O Si Si O Si O Si O O O O Si O O O O Si Si O O O Si O O O O O Si O O O O Si O O O O Si O O Si Si Si O O O Si O O Si O O O O O O Si Si O O O O O Si Si Si Si O O O O O Hf O Hf O Hf O O O O Hf O O O Hf O O O Hf Hf O O O O O Hf O O O Hf O O O O O Hf Hf Hf Hf Hf Hf O O Hf O O O O Hf Hf O Hf O O Hf O Hf O O O O Hf Hf Hf O O O O Mg O O Mg O O O Be O Be Be Be O Be O Be", "tags": "1100011110000011101010000110011010101000100101000000110010011111111111001212111211112212122112111112212212221221121221222122121222221111221212111111111111111111", "positions_angstrom": [[0.092, 0.143, 12.009], [7.04, 2.476, 11.343], [5.775, 4.204, 5.675], [0.482, 7.724, 6.318], [7.397, 4.171, 7.685], [2.779, 3.626, 10.073], [5.725, 10.361, 11.047], [9.171, 9.483, 17.752], [6.83, 3.789, 12.358], [7.151, 4.893, 6.238], [1.87, 5.605, 8.554], [2.647, 4.184, 8.564], [4.549, 8.046, 6.576], [10.038, 4.964, 7.55], [7.061, 2.804, 9.786], [6.132, 5.77, 10.945], [5.806, 7.015, 10.011], [0.224, 9.252, 5.774], [7.269, 7.796, 10.0], [6.677, 8.81, 7.689], [5.932, 1.378, 11.659], [1.114, 0.074, 6.227], [10.056, 5.0, 5.919], [2.691, 8.866, 8.479], [0.391, 0.531, 7.595], [8.689, 8.962, 13.699], [10.003, 7.978, 13.739], [0.072, 7.45, 7.894], [1.223, 1.496, 5.445], [10.263, 5.785, 10.108], [10.074, 7.054, 12.381], [8.544, 4.627, 5.414], [3.304, 8.963, 10.041], [0.797, 4.043, 5.438], [3.023, 2.892, 12.562], [3.434, 2.932, 5.73], [6.889, 10.314, 9.871], [5.918, 7.465, 7.207], [4.088, 4.281, 7.829], [10.306, 6.548, 5.436], [4.485, 1.972, 14.565], [8.363, 1.619, 7.78], [0.286, 5.98, 8.574], [1.636, 5.136, 11.888], [2.669, 10.062, 6.28], [5.976, 5.253, 12.451], [9.507, 0.617, 8.402], [7.537, 9.067, 9.035], [5.611, 6.534, 8.5], [2.092, 7.518, 6.266], [8.942, 9.605, 8.507], [4.738, 3.371, 6.632], [8.592, 2.007, 11.883], [9.862, 1.32, 9.767], [7.131, 2.637, 8.169], [1.788, 3.089, 7.692], [9.742, 1.643, 14.605], [5.706, 2.26, 7.403], [6.842, 6.506, 6.27], [6.747, 6.253, 13.519], [4.282, 10.263, 10.267], [10.12, 1.456, 11.308], [3.028, 2.511, 14.162], [4.367, 7.709, 10.358], [10.028, 7.065, 15.086], [2.104, 8.97, 11.09], [5.953, 9.283, 12.177], [0.655, 2.696, 11.456], [2.038, 3.505, 11.49], [10.463, 5.643, 11.722], [1.808, 2.898, 6.054], [3.081, 8.616, 6.914], [2.36, 8.529, 15.694], [2.185, 9.326, 22.506], [7.237, 2.014, 14.358], [5.685, 9.324, 22.502], [0.851, 0.819, 16.694], [1.962, 9.579, 17.171], [3.586, 5.919, 16.611], [3.936, 2.927, 22.068], [4.143, 2.919, 17.058], [2.441, 4.311, 17.025], [2.746, 3.925, 14.968], [2.289, 8.164, 18.644], [3.938, 4.396, 20.677], [7.437, 4.395, 20.686], [5.835, 2.837, 15.722], [2.194, 6.884, 22.451], [5.325, 8.07, 17.803], [0.435, 4.399, 20.69], [7.435, 2.922, 22.073], [0.917, 8.795, 13.564], [5.696, 0.663, 18.798], [9.185, 6.882, 22.458], [3.819, 6.796, 18.361], [0.422, 1.844, 18.388], [6.631, 3.392, 17.558], [3.869, 10.468, 17.066], [2.344, 5.474, 18.852], [2.189, 4.075, 22.498], [7.439, 1.67, 20.487], [8.107, 0.18, 14.866], [3.944, 6.925, 20.492], [0.428, 1.673, 20.492], [7.382, 6.462, 16.303], [5.688, 5.514, 20.974], [0.433, 9.645, 20.692], [7.438, 6.923, 20.496], [9.282, 9.882, 16.215], [3.934, 9.645, 20.686], [9.183, 4.074, 22.506], [8.78, 3.193, 13.753], [9.452, 5.691, 16.416], [3.937, 8.176, 22.079], [3.769, 1.543, 18.385], [0.435, 8.178, 22.086], [9.185, 5.515, 20.982], [2.083, 0.407, 18.92], [5.686, 1.631, 22.438], [7.435, 8.175, 22.082], [3.934, 1.67, 20.486], [9.253, 0.301, 18.766], [7.437, 9.642, 20.688], [5.687, 6.881, 22.452], [5.816, 9.801, 17.031], [0.434, 2.927, 22.076], [2.085, 2.876, 18.454], [5.686, 10.758, 20.969], [0.437, 6.926, 20.5], [9.183, 9.326, 22.51], [2.184, 10.762, 20.975], [5.683, 4.073, 22.499], [7.125, 6.846, 18.22], [6.459, 9.445, 15.174], [8.376, 4.525, 15.147], [8.968, 6.008, 18.418], [2.184, 1.635, 22.443], [9.184, 10.762, 20.976], [7.549, 1.991, 18.374], [2.188, 5.515, 20.976], [10.469, 8.57, 18.077], [9.181, 1.632, 22.449], [7.146, 0.927, 16.662], [5.587, 5.75, 18.901], [3.956, 5.544, 14.724], [9.297, 2.887, 18.279], [4.38, 5.214, 12.704], [6.777, 8.267, 13.516], [7.697, 8.855, 18.001], [1.885, 1.442, 14.409], [5.707, 4.646, 15.09], [2.116, 8.022, 14.295], [9.65, 4.528, 12.521], [6.99, 5.553, 15.04], [1.122, 9.517, 12.115], [0.644, 1.256, 15.176], [2.796, 6.828, 13.711], [2.975, 5.922, 12.557], [0.522, 4.539, 16.598], [0.841, 7.807, 19.128]]}, "run_times": ["melt and quench of 2 cells with the learned potential PET-MAD, 64 runs (160 atoms): 1,995 to 9,053 s each on 4 vCPUs (AMD EPYC, Intel Xeon).", "r²SCAN relaxation, 128 runs (160 atoms): 138 to 1,126 s each on 16 vCPUs (AMD EPYC, Intel Xeon).", "HSE06 single point, 4 runs (160 atoms): 583 to 738 s each on 16 vCPUs (Intel Xeon)."]}